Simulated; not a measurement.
{"step": "CH3C(CH2)(CH3)N* → CH3C(CH2)CH3* + N*", "face": "tetragonal MoSi₂(110)", "about": "Part of a network of reactions for the thermal atomic layer deposition of MoSi2 on itself. The slab was cut from the crystal at rev-vdW-DF2's lattice (a = 3.215, c = 7.867 Å), and is 6.8 Å thick, with its lowest 50% of atoms held and Mo and Si outermost. In rev-vdW-DF2 its surface energy is 8% above that of the lowest face that was tried, (112), at chemical potentials midway between those of the film's equilibria with its two neighbouring solids. In rev-vdW-DF2's tests of this slab with Cl, CO and an adatom, a finer k-mesh than the energies' moved an energy of adsorption by up to 0.005 eV (0.2%), a wider cell (where the site was the same) by 0.007 eV (0.3%), and more held layers by 0.04 eV (2.1%), where the percentages are of those energies' mean size. The film is taken to be this form of the crystal, though it may grow in another, or be amorphous.", "method": "Plane-wave PAW DFT in our DFT code. rev-vdW-DF2 made the structures and vibrations, from starts that learned potentials proposed, and r²SCAN+rVV10, optB88-vdW and RPBE are single points on those structures. optB88-vdW is close kin to rev-vdW-DF2, so their agreement shows little, and RPBE has no dispersion, so it binds large fragments too weakly. A star marks what is adsorbed. Each fragment is alone in its cell on a clean face, where a film that grows is crowded and rough. Energies are electronic, with no zero-point energy unless they say so. The slab is Mo28Si56, with its lowest 42 atoms held, in a cell of 1.25 nm² by 25 Å, with a dipole correction. Its k-mesh is 2×2 shifted for structures and 3×3 for energies, which are extrapolated from a Gaussian smearing of 0.2 eV. Each energy had a search for lower electronic states. rev-vdW-DF2's also tested for a magnet, and the other methods have spin only where it found one. Wavenumbers are with the slab held still, so by the reduced mass the stretch of a bond to one of its atoms is too low, by up to about half where that atom is much the lighter. Reactants and products are each at their lowest found, and apart, from runs that aren't among those timed here. Atoms count as bonded within 1.22 times the sum of their covalent radii plus 0.1 Å, and hollows of different stacking aren't told apart.", "search": "The learned potential PET-MAD began 18 scans and 40 guesses with the bonds half made, and refined the lowest, which it also tried at 24 other places. Another learned potential climbed from 32 copies of the lowest tops. DFT tried 2 of the lowest paths, and a lower one may exist. Moves between sites and conformers are taken to be faster than the step. One calculator jumped between all these structures, which is the likely cause of any warning on its trajectory's energy.", "known_errors": ["Against 15 barriers of small molecules on Ru, Rh, Ir and NiAl, derived from measurements (three are those of functionals that match molecular beams, one of them RPBE), the mean absolute error was 0.41 eV (46% of the mean size) in rev-vdW-DF2, 0.50 (55%) in r²SCAN+rVV10, 0.35 (39%) in optB88-vdW and 0.16 (18%) in RPBE. On average rev-vdW-DF2 put the 7 from the gas 0.56 eV (77%) too low, the 5 splittings on the surface 0.29 eV (31%) too low and the 3 recombinations 0.28 eV (22%) too high. In rev-vdW-DF2, 29 differences between them of over 0.2 eV (0.87 on average) were 58% off, and 86% had the right sign. So rev-vdW-DF2 missed our pass mark (0.2 eV and 25%, with differences under 50% off and 85% right in sign). RPBE met it. Trends between faces are barely tested. No measured case had a halogen, a precursor or a large ligand, or was on Mo or a silicide.", "A random 162 steps were searched again on PET-MAD alone, about three times as hard and from another seed. In rev-vdW-DF2 its top was over 0.1 eV lower (about 14% of a typical barrier) in 24, and that much higher in 11. Only 10 of the lower ones were converged saddles that lead to the products, and those were at most 0.5 eV lower.", "As a test of the program alone, VASP made r²SCAN+rVV10 single points on the same structures for 1099 steps of smaller fragments without spin. Its barriers differed from our DFT code's by a mean 0.004 eV (0.6% of their mean size), and by at most 0.03."], "outcome": "The top is a saddle that was converged on DFT's forces, with a negative curvature along its mode. DFT relaxations from its two sides gave the structures before and after it. Those could stop at 0.05 eV/Å, so either may be a shelf and no true minimum.", "top_above_the_reactants_eV": {"rev-vdW-DF2": 0.54, "r²SCAN+rVV10": 0.49, "optB88-vdW": 0.5, "RPBE": 0.57, "range": "0.08 eV, 15% of their mean size (0.05 eV without RPBE)"}, "reaction_energy_eV": {"rev-vdW-DF2": -0.34, "r²SCAN+rVV10": -0.53, "optB88-vdW": -0.31, "RPBE": -0.14, "range": "0.39 eV, 118% of their mean size (0.22 eV without RPBE)", "signs": "agree"}, "rates": {"about": "By transition-state theory, at kT/h over the highest in free energy of the top and the two sides, with no tunnelling, diffusion or count of equivalent paths. Where two fragments meet, a constant is per site, and is to be multiplied by both coverages. The adsorbate's atoms vibrate harmonically on a rigid slab, with imaginary modes and those under 50 cm⁻¹ raised to that, which understates the entropy of what is loosely bound.", "°C": [200, 300, 400], "forward": {"rev-vdW-DF2_zero_point_change_to_the_top_eV": -0.05, "rev-vdW-DF2_prefactor_over_the_top_at_300_°C_per_s": "1.3e+13", "log10_rate_constant_per_s": {"rev-vdW-DF2": [7.8, 8.8, 9.5], "r²SCAN+rVV10": [8.3, 9.2, 9.9], "optB88-vdW": [8.3, 9.2, 9.8], "RPBE": [7.6, 8.6, 9.3], "range": [0.7, 0.6, 0.6], "range_without_RPBE": [0.5, 0.4, 0.4]}}, "backward": {"rev-vdW-DF2_zero_point_change_to_the_top_eV": 0.02, "rev-vdW-DF2_prefactor_over_the_top_at_300_°C_per_s": "4.3e+13", "log10_rate_constant_per_s": {"rev-vdW-DF2": [3.9, 5.7, 6.9], "r²SCAN+rVV10": [2.4, 4.4, 5.9], "optB88-vdW": [4.7, 6.3, 7.5], "RPBE": [5.8, 7.3, 8.3], "range": [3.4, 2.9, 2.4], "range_without_RPBE": [2.3, 1.9, 1.6]}}}, "in_rev-vdW-DF2": {"apart": {"CH3C(CH2)(CH3)N*": "C to 1 Mo; N to 1 Mo and 2 Si", "CH3C(CH2)CH3*": "C to 1 Mo and 1 Si; H to 1 Mo (×2); C to 1 Si", "N*": "N to 2 Mo and 2 Si"}, "along_the_path": {"before": {"eV_against_the_top_on_the_structures_mesh": -0.29, "parting_C4–N13_Å": 1.57, "bonded": "C to 1 Mo; N to 2 Mo and 2 Si"}, "top": {"eV_against_the_top_on_the_structures_mesh": 0.0, "parting_C4–N13_Å": 2.06, "bonded": "C to 1 Mo; N to 2 Mo and 2 Si"}, "after": {"eV_against_the_top_on_the_structures_mesh": -0.46, "parting_C4–N13_Å": 3.06, "bonded": "N to 2 Mo and 2 Si"}}, "at_the_top": {"bonds_to_the_slab_Å": {"C1–Mo(s)": [2.36], "N13–Si(s)": [1.77, 1.78], "N13–Mo(s)": [2.39, 2.47]}, "own_bonds_Å": {"C1–C4": 1.44, "C4–C5": 1.5, "C4–C9": 1.5}, "bader_charge_e": -1.87, "bader_charges_e": {"C1": -0.24, "C4": 0.09, "C5": 0.02, "C9": 0.03, "N13": -1.86}, "work_function_eV": {"clean": 4.45, "with_it": 3.98}, "d_band_centre_of_the_bonded_atoms_when_clean_eV": -0.11, "largest_move_of_a_slab_atom_Å": 0.23, "wavenumbers_cm-1": "315i 78 95 109 217 223 248 261 307 398 409 458 528 658 686 787 852 895 962 995 1014 1039 1269 1274 1346 1355 1407 1413 1416 1437 1445 2916 2921 2976 2979 2992 3004 3006 3064", "structure_Å": "C1 0.00 0.00 2.34; H2 0.77 -0.72 2.63; H3 0.26 1.03 2.62; C4 -1.34 -0.39 2.69; C5 -1.57 -1.76 3.25; H6 -2.63 -2.05 3.19; H7 -0.96 -2.52 2.74; H8 -1.27 -1.75 4.31; C9 -2.28 0.66 3.20; H10 -3.34 0.36 3.10; H11 -2.07 0.80 4.28; H12 -2.14 1.63 2.71; N13 -2.22 -0.69 0.85; Mo(s) -0.03 0.09 -0.01; Si(s) -2.61 0.78 -0.06; Si(s) -1.73 -2.14 -0.05; Mo(s) -4.28 -1.44 -0.10"}}, "run_times": ["a search for a fragment's poses with the learned potential PET-MAD (97 atoms): 519 s on 16 vCPUs (AMD EPYC).", "a search for a step's saddles with the learned potential PET-MAD (97 atoms): 795 s on 16 vCPUs (AMD EPYC).", "rev-vdW-DF2 search for a saddle and its ends in our DFT code, with the learned potential PET-MAD choosing the steps (97 atoms): 562 s on 16 vCPUs (Intel Xeon).", "rev-vdW-DF2 relaxation of a slab in our DFT code (84 atoms): 23 s on 16 vCPUs (AMD EPYC).", "rev-vdW-DF2 single point on a slab in our DFT code, with a search for lower electronic states, 3 runs (84 to 97 atoms): 23 to 386 s each on 16 vCPUs (AMD EPYC, Intel Xeon).", "r²SCAN+rVV10 single point on a slab in our DFT code, with a search for lower electronic states, 2 runs (84 to 97 atoms): 89 to 409 s each on 16 vCPUs (AMD EPYC, Intel Xeon).", "optB88-vdW single point on a slab in our DFT code, with a search for lower electronic states, 2 runs (84 to 97 atoms): 34 to 183 s each on 16 vCPUs (AMD EPYC, Intel Xeon).", "RPBE single point on a slab in our DFT code, with a search for lower electronic states, 2 runs (84 to 97 atoms): 37 to 72 s each on 16 vCPUs (AMD EPYC, Intel Xeon).", "searches for saddles and their ends with a learned potential, and not DFT (97 atoms): 19 s on one shared H100.", "rev-vdW-DF2 force constants of an adsorbate by finite differences in our DFT code, 3 runs (97 atoms): 476 to 1,278 s each on 16 vCPUs (AMD EPYC, Intel Xeon)."]}